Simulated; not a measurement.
{"formula": "YScO2S", "space_group": "P4mm", "property": "surface energy and band edges", "of": {"face": "(1 0 1)", "terminations": ["half a plane of S, with O at 1.43 Å beneath it as cut", "half a plane of S, with O at 0.17 Å beneath it as cut"]}, "method": {"name": "r²SCAN on a slab", "program": "dft"}, "notes": ["The cut leaves half of one plane on each side, and a face that ends in a whole plane can have very different values.", "The cut breaks 7.5 Y–S (3.02 Å), 3.8 Sc–O (2.05 Å), 3.8 Y–O (2.29 Å) and 1.9 Sc–S (2.50 Å) bonds per nm², for the two new faces together.", "The slab's two sides differ, so its energy and stress are their means, and any pair of numbers is in the order of the terminations.", "The slab is bare and stoichiometric. A learned potential (PET-OMat) chose its cut.", "The remaining notes are on the crystal's structure and ground state.", "The gap in r²SCAN is typically 20 to 30% too narrow, by our tests."], "caution": "Some of these results are doubtful; see the notes after them.", "values": {"mean_surface_energy_J_per_m2": null, "ionisation_energy_eV": null, "electron_affinity_eV": null}, "structure": {"cell": {"a": 3.82, "c": 5.832}, "sites": [["Y", "1a", 0, 0, 0], ["Sc", "1b", 0.5, 0.5, 0.3408], ["O", "2c", 0.5, 0, 0.2156], ["S", "1b", 0.5, 0.5, 0.7695]], "relaxed_in": "r²SCAN", "starting_structure": "a calculated one from the Open Quantum Materials Database", "slab": {"atoms": 70, "thickness_A": 22.4, "surface_cell": {"a": 6.97, "b": 7.64, "gamma": 90.0}}}, "ground_state": {"method": "r²SCAN", "program": "dft", "energy_above_hull_meV_per_atom": 38, "magnetic_order": "none"}, "notes_on_the_results": {"notes": ["As cut, the slab has an electric field inside, from a polar cut or from charge that passes between its sides, and it wasn't relaxed. Another termination of this face needn't have one. Such a field tilts a slab's levels, and makes its energy depend on its thickness. So its figures are unreliable, and none is given as a value."], "on_the_method": {"known_error": "None applies, since it gives no value."}}, "run_times": {"this_property": ["The learned potential PET-OMat, first guess at the structure, which DFT may not use (5 atoms): 10 s on 4 vCPUs (AMD EPYC).", "The learned potential PET-OMat, screening and relaxations of candidate slabs, 5 runs (at most 128 atoms): from 48 s (1 face) to 2.9 min (12 faces) on 16 vCPUs (AMD EPYC), summing to 6.4 min.", "r²SCAN single point, 15 runs: from 17 s (40 atoms, 18 k-points, cell with vacuum) to 3.3 min (70 atoms, 64 k-points, cell with vacuum) on 16 vCPUs, summing to 14 min.", "r²SCAN single point, 16 runs: from 7 s (5 atoms, 198 k-points) to 1.8 min (5 atoms, 2,700 k-points) on 4 vCPUs, summing to 9.8 min.", "r²SCAN relaxation in a fixed cell, 4 runs (10 k-points, cell with vacuum): from 21 s (40 atoms, 5 steps) to 48 s (60 atoms, 7 steps) on 16 vCPUs, summing to 2.4 min.", "r²SCAN single point with band energies, 2 runs (60 atoms, 12 k-points, bands at 21 k-points, cell with vacuum): 56 to 78 s each on 16 vCPUs (AMD EPYC).", "r²SCAN single point with band energies, 2 runs (5 atoms, bands at 1 k-point): 4 s (108 k-points) and 7 s (64 k-points) on 4 vCPUs.", "HSE06 single point with band energies (5 atoms, 64 k-points, bands at 1 k-point): 9 s on 16 vCPUs (AMD EPYC).", "HSE06 single point, 2 runs (40 atoms, 8 k-points, cell with vacuum): 86 s to 2.4 min each on 16 vCPUs.", "Together these used 8.4 vCPU-hours.", "These runs were for 8 cuts of its faces together."]}}